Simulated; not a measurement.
{"formula": "MgNbVO6", "space_group": "P4_2nm", "property": "Bader charges", "method": {"name": "r²SCAN, with Bader's analysis of the density", "program": "our DFT code", "known_error": "In our tests on over 100 crystals, our DFT code's and VASP's mean charges of an element differed by 0.01 e in the median, and by about 0.3 e at most, in perchlorates, where our DFT code's match a calculation with all the electrons."}, "notes": ["Sites are numbered by element in the order of the structure's list, and are given only where an element's atoms differ by 0.05 e or more.", "A Bader charge is not an oxidation state: in a salt it's usually smaller, and in an alloy it also counts how the atoms share the space.", "Our own script averages the atoms' charges, and gives any maximum of the density on a bond between two like atoms of a non-metal or metalloid to those atoms.", "The remaining notes are on the crystal's structure and ground state.", "The gap in r²SCAN is typically 20 to 30% too narrow, by our tests."], "values": {"mean_charges_e": {"Mg": 1.77, "Nb": 2.89, "V": 2.42, "O": -1.18}, "charges_of_unlike_sites_e": {"O1": -1.15, "O2": -1.21, "O3": -1.17}, "mean_basin_volumes_Å3": {"Mg": 4.6, "Nb": 8.9, "V": 6.2, "O": 12.7}}, "structure": {"cell": {"a": 4.641, "c": 8.901}, "sites": [["Mg", "2a", 0, 0, 0], ["Nb", "2a", 0, 0, 0.3316], ["V", "2a", 0, 0, 0.6673], ["O", "4c", 0.1865, 0.1865, 0.5166], ["O", "4c", 0.198, 0.198, 0.824], ["O", "4c", 0.2104, 0.2104, 0.1809]], "relaxed_in": "r²SCAN", "starting_structure": "a calculated one from the Alexandria database"}, "ground_state": {"method": "r²SCAN", "program": "our DFT code", "energy_above_hull_meV_per_atom": 101, "magnetic_order": "none"}, "run_times": {"this_property": ["Our DFT code, r²SCAN single point with Bader charges (18 atoms, 192 k-points): 23 s on 4 vCPUs (AMD EPYC)."]}}